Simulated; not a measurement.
{"formula": "Sc6As2Te3S", "space_group": "C2/m", "property": "relaxed structure and formation energy", "method": {"name": "r²SCAN", "program": "dft", "known_error": "On compounds other than oxides and halides in our tests, it missed measured formation enthalpies by 0.06 eV per atom and volumes by 1.6% on average. Its competing phases and elements may have used any of our builds. Put on one zero, their energies agreed within 0.13 meV per atom in nine of ten, but about one magnetic run in fifty ended in another state."}, "notes": ["A learned potential took the relaxation's first steps, and DFT finished it. No distortion of lower symmetry was looked for, except any that an order of spins or orbitals brings, so the crystal may be unstable against one.", "The values with spin–orbit coupling rest on a further run, with no atom moved. All the others leave it out.", "The hull is built from a list of measured and predicted phases of these elements, in the same method. Most of those were relaxed by a learned potential and then loosely by DFT, which in a few left the potential's cell as it was.", "In our tests the cohesive energies of 22 transition metals missed by 0.4 eV per atom on average, and a compound carries its elements' errors in proportion.", "The states at the Fermi level are averaged over about 0.1 eV.", "A label such as Sc1 counts that element's sites, in the structure's order.", "The formation energy is relative to hcp Sc (ferromagnetic in r²SCAN, unlike the real metal; the moments lower that metal by about 40 meV per Sc atom), black As (not its usual form), trigonal Te and orthorhombic S₈.", "Our list of phases has no other structure of this formula, so none was compared."], "structure": {"cell": {"a": 17.505, "b": 3.949, "c": 8.048, "beta": 105.01}, "sites": [["Sc", "4i", 0.1534, 0, 0.5986], ["Sc", "4i", 0.1737, 0, 0.0612], ["Sc", "4i", 0.4929, 0, 0.2814], ["As", "4i", 0.3336, 0, 0.169], ["Te", "2a", 0, 0, 0], ["Te", "4i", 0.3324, 0, 0.6662], ["S", "2c", 0, 0, 0.5]], "relaxed_in": "r²SCAN", "before_relaxation": {"source": "a calculated one from the Alexandria database", "space_group": "C2/m", "cell": {"a": 17.555, "b": 3.95, "c": 8.065, "beta": 105.1}, "sites": [["Sc", "4i", 0.1527, 0, 0.597], ["Sc", "4i", 0.1736, 0, 0.0609], ["Sc", "4i", 0.4933, 0, 0.2821], ["As", "4i", 0.3338, 0, 0.1696], ["Te", "2a", 0, 0, 0], ["Te", "4i", 0.332, 0, 0.6666], ["S", "2c", 0, 0, 0.5]]}}, "values": {"formation_energy_eV_per_atom": -1.571, "energy_above_hull_meV_per_atom": 46, "cohesive_energy_eV_per_atom": 4.88, "band_gap_eV": 0.0, "states_at_fermi_level_per_eV_per_atom": 0.44, "unenhanced_sommerfeld_coefficient_mJ_per_K2_per_mol_of_atoms": 1.04, "density_g_per_cm3": 5.16, "volume_Å3_per_atom": 22.39, "magnetic_order": "none", "formation_energy_with_spin_orbit_eV_per_atom": -1.567, "band_gap_with_spin_orbit_eV": 0.0, "states_at_fermi_level_with_spin_orbit_per_eV_per_atom": 0.44, "dimensions_of_bonding": 3, "is_polar": false, "nearest_neighbours_Å": {"Sc–S": 2.59, "Sc–As": 2.69, "Sc–Te": 2.95}, "neighbours": {"Sc1": "1 S at 2.59 Å, 2 As at 2.69 Å, 3 Te (2 at 2.96 and 1 at 3.04 Å) and 3 Sc (2 at 3.56 and 1 at 3.65 Å) [ScSAs₂Te₃ octahedron, angles 82 to 96°]", "Sc2": "3 As (2 at 2.69 and 1 at 2.71 Å), 3 Te (1 at 2.95 and 2 at 2.97 Å) and 3 Sc (1 at 3.65 and 2 at 3.66 Å) [ScAs₃Te₃ octahedron, angles 83 to 95°]", "Sc3": "2 S at 2.63 Å, 1 As at 2.70 Å, 3 Te (1 at 2.98 and 2 at 3.03 Å) and 3 Sc (1 at 3.46 and 2 at 3.56 Å) [ScS₂AsTe₃ octahedron, angles 81 to 98°]", "As": "6 Sc (4 at 2.69, 1 at 2.70 and 1 at 2.71 Å)", "Te1 and Te2": "6 Sc at 2.95 to 3.04 Å", "S": "6 Sc (2 at 2.59 and 4 at 2.63 Å)"}, "lowest_mixture_of_other_formulas": [{"formula": "Sc2AsTe", "space_group": "P6_3/mmc", "share_of_atoms": 0.667, "formation_energy_eV_per_atom": -1.547, "structure_is_by_analogy": true}, {"formula": "Sc2TeS", "space_group": "P6_3/mmc", "share_of_atoms": 0.333, "formation_energy_eV_per_atom": -1.759, "structure_is_by_analogy": true}], "energy_above_that_mixture_meV_per_atom": 46}, "notes_on_the_results": {"notes": ["Through its 2 As, 3 Te and 1 S, Sc1 shares edges with 12 Sc, and corners with 6 Sc (Sc–S/As/Te–Sc 177 to 180°). Through its 3 As and 3 Te, Sc2 shares edges with 12 Sc, and corners with 6 Sc (Sc–As/Te–Sc 177 to 180°). Through its 1 As, 3 Te and 2 S, Sc3 shares edges with 12 Sc, and corners with 6 Sc (Sc–S/As/Te–Sc 178 to 180°).", "No lower state came from starting with parallel or opposed spins."]}, "run_times": {"relaxation_and_ground_state": ["The learned potential PET-MAD, first guess at the structure, which DFT may not use (12 atoms): 16 s on 4 vCPUs (AMD EPYC).", "r²SCAN single point, 4 runs (12 atoms): from 16 s (150 k-points, light settings) to 20 s (160 k-points, light settings) on 4 vCPUs (AMD EPYC), summing to 72 s.", "r²SCAN single point, 9 runs: from 10 s (12 atoms, 135 k-points, spin-polarised, light settings) to 39 s (24 atoms, 80 k-points, spin-polarised, light settings) on 16 vCPUs (AMD EPYC), summing to 2.6 min.", "r²SCAN relaxation (12 atoms, 160 k-points, 4 steps): 14 s on 16 vCPUs (AMD EPYC).", "r²SCAN single point with band energies (12 atoms, 200 k-points, bands at 239 k-points): 19 s on 16 vCPUs (AMD EPYC).", "r²SCAN single point with density of states (12 atoms, 80 k-points, 640-point k-mesh for the density of states): 15 s on 16 vCPUs (AMD EPYC).", "r²SCAN+SOC single point with density of states (12 atoms, 80 k-points, 640-point k-mesh for the density of states): 44 s on 16 vCPUs (AMD EPYC).", "Together these used 72 vCPU-minutes."]}}